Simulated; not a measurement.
{"formula": "V5Al", "space_group": "Cmmm", "property": "plasma frequency and Fermi velocity", "method": {"name": "r²SCAN", "program": "The DFT code and BoltzTraP2 26.3.1", "known_error": "In our tests on 28 metals, its plasma frequencies missed the measured ones by 13% in the median and were mostly too high, most of all in the magnets Fe and FeSn, at 1.7 and 2.6 times the measured."}, "notes": ["BoltzTraP2 interpolated the bands from 210 irreducible k-points. The sums over the Fermi surface are at 300 K, without spin–orbit coupling. The plasma frequency is Drude's, unscreened. All electrons are taken to have one mean free path λ, which isn't calculated. Correlations that make electrons heavier are left out.", "These are the figures of the magnetic order that is given, and can change much with that order.", "The remaining notes are on the crystal's structure and ground state.", "r²SCAN's large moments on V made several metals' volumes over 5% too large in our tests."], "caution": "The crystal's structure or ground state is in some doubt; see the notes after the results.", "structure": {"cell": {"a": 4.317, "b": 12.662, "c": 3.062}, "sites": [["V", "2a", 0, 0, 0], ["V", "4i", 0, 0.3234, 0], ["V", "4j", 0, 0.1627, 0.5], ["Al", "2c", 0.5, 0, 0.5]], "relaxed_in": "r²SCAN", "starting_structure": "a calculated one from the Open Quantum Materials Database"}, "values": {"plasma_frequency_eV": 2.7, "rms_fermi_velocity_1e5_m_per_s": 2.26, "resistivity_times_mean_free_path_1e-16_ohm_m2": 16.4, "lowest_plasma_frequency_eV": 1.65, "highest_plasma_frequency_eV": 3.79, "resistivity_times_mean_free_path_along_best_axis_1e-16_ohm_m2": 8.51, "resistivity_times_mean_free_path_along_worst_axis_1e-16_ohm_m2": 39.3}, "ground_state": {"method": "r²SCAN", "program": "dft", "energy_above_hull_meV_per_atom": 32, "magnetic_order": "antiferromagnetic"}, "notes_on_the_results": {"notes": ["The plasma frequency is 3.79 eV along c, 2.21 along a and 1.65 along b, with a root mean square of 2.70.", "The resistivity times λ is 8.51 × 10⁻¹⁶ Ω m² along c, 25.0 along a and 39.3 along b, with a harmonic mean of 16.4.", "The remaining notes are on the crystal's structure and ground state.", "Only some starts reach its moments, and DFT often gives such a metal moments that the real one lacks, so this one's may not be real."]}, "run_times": {"this_property": ["r²SCAN single point with band energies, 3 runs (12 atoms, 540 k-points, spin-polarised): from 20 s (bands at 93 k-points) to 32 s (bands at 320 k-points) on 16 vCPUs (AMD EPYC), summing to 82 s.", "BoltzTraP2, band interpolation and Boltzmann transport, 2 runs (12 atoms, 18 bands): 5 s (93 irreducible k-points) and 5 s (210 irreducible k-points) on 4 vCPUs (Intel Xeon).", "Together these used 23 vCPU-minutes."]}}